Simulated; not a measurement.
{"formula": "FePt", "space_group": "P4/mmm", "property": "relaxed structure and ground state", "method": {"name": "vdW-DF-cx", "program": "VASP 6.6.1", "in_general": "The crystal is relaxed with density functional theory in VASP, a plane-wave PAW code, using vdW-DF-cx, a nonlocal van der Waals functional, with spin. DFT starts from a learned potential's guess (PET-MAD or PET-OMat) where that lies near the starting structure, and from the starting structure too where the guess goes far. A few collinear magnetic orders are tried wherever a moment survives, and the relaxation keeps the starting symmetry unless such an order lowers it. All this is at 0 K, for perfectly ordered crystals, without zero-point energy, spin–orbit coupling or a Hubbard U. VASP gives the energies, forces and stresses, and our own optimiser moves the atoms and the cell, with the stress corrected for the finite cutoff.", "caveats": ["This functional's exchange is a GGA's, which makes a magnetic insulator's gap far too narrow, or closes it. In our test rev-vdW-DF2 gave NiCl₂ 1.0 eV, where HSE06 gave 4.2."]}, "notes": ["This functional's exchange is a GGA's, which makes a magnetic insulator's gap far too narrow, or closes it. In our test rev-vdW-DF2 gave NiCl₂ 1.0 eV, where HSE06 gave 4.2."], "values": {"volume_Å3_per_atom": 13.47, "density_g_per_cm3": 15.46, "formation_energy_eV_per_atom": -0.216, "band_gap_eV": 0.0, "magnetic_order": "antiferromagnetic", "net_spin_moment_μB_per_formula_unit": 0.0, "largest_atomic_spin_moment_μB": 2.93}, "structure": {"cell": {"a": 2.723, "c": 3.634}, "sites": [["Fe", "1a", 0, 0, 0], ["Pt", "1d", 0.5, 0.5, 0.5]], "relaxed_in": "vdW-DF-cx", "starting_structure": "a measured one from the Crystallography Open Database", "before_relaxation": {"space_group": "P4/mmm", "cell": {"a": 2.722, "c": 3.7}, "sites": [["Fe", "1a", 0, 0, 0], ["Pt", "1d", 0.5, 0.5, 0.5]]}}, "measured": ["Measured at an unlisted temperature: a = 2.722 Å and c = 3.700 Å (Yuasa et al., Journal of the Physical Society of Japan 63, 3129, 1994; COD 1540807). The relaxed volume is 1.7% smaller."], "notes_on_the_results": {"notes": ["Relaxed FePt: space group P4/mmm, 2 atoms in the primitive cell, 13.47 Å³ per atom, 15.46 g/cm³", "Neighbours: Fe has 8 Pt at 2.65 Å and 4 Fe at 2.72 Å [cuboctahedron]. Pt has 8 Fe at 2.65 Å and 4 Pt at 2.72 Å [cuboctahedron].", "Formation energy: −0.216 eV per atom, from ferromagnetic bcc Fe (space group Im-3m) and fcc Pt (space group Fm-3m).", "Magnetism: antiferromagnetic, with no net moment. Spins are parallel out to 2.72 Å, and opposed in all of the Fe–Fe pairs at 3.63 Å and in none at 3.85 Å. The spins form alternating (001) layers, 3.6 Å apart. The moments within atomic spheres, whose radii are about 0.4 of each atom's shortest bond and so grow with it, are Fe ±2.93 μB.", "This is the lowest state found from ten collinear starts. On the structure relaxed from parallel spins, rougher runs with fewer k-points give the states these energies in meV per Fe, by the share of Fe–Fe pairs that are opposed: parallel, 0; this order (none at 2.70 Å, all at 3.72 Å and none at 3.81 Å), +0.6; half at 2.70 Å, none at 3.72 Å and all at 3.81 Å, +17.7; 1/4 at 2.70 Å, none at 3.72 Å and half at 3.81 Å, +32; all at 2.70 Å, all at 3.72 Å and none at 3.81 Å, +61. With each relaxed and with the full k-points, this state lies 7.8 meV per Fe below parallel spins. The list leaves out further states, from +103 up.", "Band gap (vdW-DF-cx): none, so it is a metal. The density of states at the Fermi level, averaged over about 0.1 eV, is 0.74 per eV per atom."]}, "run_times": {"this_calculation": ["VASP, vdW-DF-cx single point, 15 runs (light settings): from 17 s (2 atoms, 1,440 k-points, spin-polarised) to 3.3 min (8 atoms, 360 k-points, spin-polarised) on 16 vCPUs, summing to 14 min.", "The learned potential PET-OMat, finite-difference Hessian to precondition DFT's relaxation, 5 runs: from 10 s (2 atoms) to 11 s (4 atoms) on 4 vCPUs (AMD EPYC), summing to 51 s.", "VASP, vdW-DF-cx relaxation, 5 runs (spin-polarised): from 2.0 min (2 atoms, 3,920 k-points, 3 steps) to 8.0 min (2 atoms, 1,694 k-points, 4 steps) on 16 vCPUs (AMD EPYC), summing to 20 min.", "VASP, vdW-DF-cx single point with band energies (4 atoms, 1,960 k-points, bands at 205 k-points, spin-polarised): 2.5 min on 16 vCPUs (AMD EPYC).", "Together these used 9.9 vCPU-hours."]}}